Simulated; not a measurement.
{"formula": "CaIn4Sn", "space_group": "Cmcm", "property": "Mössbauer parameters", "of": {"nucleus": "119Sn"}, "method": {"name": "r²SCAN", "program": "dft", "known_error": "In our tests its isomer shifts missed 27 measured ones by 0.12 mm/s on average, and its splittings were typically a quarter off, and too large for tin(II)."}, "notes": ["The parameters are for atoms at rest. Velocities are for the γ ray of 23.87 keV. The splitting has the sign of eQVzz, for the excited level's tabulated quadrupole moment Q of −132 mb (Stone, IAEA, INDC(NDS)-0833, 2021).", "The isomer shift is against CaSnO₃ or SnO₂, from the density at the nucleus by a straight line that is fitted to the measured shifts of 27 sites. How well it ranks similar crystals hasn't been tested.", "Spin–orbit coupling is left out, which can move the gradients at and beside In and Sn. In our tests it moved some heavy elements' by next to nothing, and Bi's in Bi₂Se₃ by over half.", "The remaining notes are on the crystal's structure and ground state.", "r²SCAN puts grey tin, the reference for Sn, about 0.1 eV per atom too far below white tin, the metal (against the real difference in Mehl et al., arXiv:2010.07168). So a metal's formation energy can be about 0.1 eV too high for each Sn atom, as our fit to measured intermetallics also finds, with a wide scatter. That changes its energy above the hull only where elemental Sn is a competing phase."], "values": {"sites": {"Sn": {"isomer_shift_mm_per_s": 2.73, "quadrupole_splitting_mm_per_s": 1.1, "Vzz_1e21_V_per_m2": -13.0, "asymmetry": 0.33, "Vzz_axis": "along a (towards a neighbouring Ca)"}}}, "structure": {"cell": {"a": 6.44, "b": 18.159, "c": 5.405}, "sites": [["Ca", "4c", 0, 0.1227, 0.25], ["In", "8g", 0.2474, 0.4548, 0.25], ["In", "8g", 0.2528, 0.2866, 0.25], ["Sn", "4c", 0, 0.6094, 0.25]], "relaxed_in": "r²SCAN", "starting_structure": "a calculated one from the Alexandria database"}, "ground_state": {"method": "r²SCAN", "program": "dft", "energy_above_hull_meV_per_atom": 58, "magnetic_order": "none"}, "notes_on_the_results": {"notes": ["By Löwdin's projections, Sn's valence shell holds 1.56 s and 2.36 p electrons, of which the p orbital along the axis of Vzz holds 0.91 electrons, and the two across it 0.73 each on average. These counts move charge from anions to cations, so they compare only between sites with like neighbours, and to about 0.03 electron. In our tests an imbalance of under 0.2 electron followed the gradient poorly. In a few test crystals an s electron was worth about +3.6 mm/s of shift, and a p electron −0.4."]}, "run_times": {"this_property": ["r²SCAN single point with electric field gradients, 2 runs (12 atoms): 11 s (280 k-points) and 16 s (600 k-points) on 16 vCPUs (AMD EPYC).", "r²SCAN single point (12 atoms, 280 k-points): 17 s on 16 vCPUs (Intel Xeon).", "Together these used 12 vCPU-minutes."]}}